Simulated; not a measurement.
{"formula": "SrZr4(AsO4)6", "space_group": "R-3", "property": "Seebeck coefficient against doping and temperature", "of": {"carriers": "holes"}, "method": {"name": "Boltzmann equation at a constant relaxation time, on HSE06's bands with spin–orbit coupling, as our own script fitted them to its levels and r²SCAN's", "program": "The DFT code and BoltzTraP2 26.3.1", "known_error": "In our only tests with gaps over 1 eV in r²SCAN, on three oxides and TiCoSb, whose gaps reach 2.2 eV, it fell short of all 14 measured coefficients, typically by a third. Our checks add no k-points between the lines that a note describes, so a value can occasionally be off by several times what they show, above all where many bands cross near an edge, as in a supercell."}, "notes": ["Each mass is that of one parabolic band with as many holes and the same conductivity or Seebeck coefficient.", "The values without an axis are for grains of all orientations side by side.", "While one sign of carrier conducts, the coefficient depends on how the relaxation time changes with energy, and not on its length. The second set of values has scattering in proportion to the density of states, which in doped crystals missed measurements by more, nearly always falling short, and sometimes had the wrong sign.", "Doping only moves the Fermi level in the static crystal's bands, which is crude at 10²¹ per cm³. Phonon drag and polarons are left out, and whether the crystal can be so doped or so heated isn't calculated.", "The remaining notes are on the crystal's structure and ground state.", "The gap in r²SCAN is typically 20 to 30% too narrow, by our tests."], "caution": "Some of these results are doubtful; see the notes after them.", "values": {"net_doping_per_cm3": [1e+18, 1e+19, 1e+20, 1e+21], "seebeck_coefficient_microvolt_per_K": {"300 K": [782, 584, 385, 181], "600 K": [821, 623, 424, 224], "900 K": [866, 667, 469, 272]}, "seebeck_coefficient_with_scattering_by_density_of_states_microvolt_per_K": {"300 K": [804, 606, 407, 205], "600 K": [848, 650, 451, 252], "900 K": [884, 686, 488, 290]}, "seebeck_coefficient_by_axis_microvolt_per_K": {"a": {"300 K": [788, 589, 391, 190], "600 K": [836, 638, 439, 241], "900 K": [881, 683, 485, 288]}, "c": {"300 K": [776, 577, 378, 172], "600 K": [802, 604, 405, 202], "900 K": [841, 643, 444, 246]}}, "conductivity_over_relaxation_time_1e18_per_ohm_m_s": {"300 K": [0.00095, 0.0095, 0.094, 0.86], "600 K": [0.0006, 0.0059, 0.059, 0.55], "900 K": [0.00046, 0.0046, 0.046, 0.44]}, "conductivity_over_relaxation_time_by_axis_1e18_per_ohm_m_s": {"a": {"300 K": [0.00074, 0.0074, 0.073, 0.67], "600 K": [0.00051, 0.0051, 0.05, 0.48], "900 K": [0.00042, 0.0042, 0.042, 0.41]}, "c": {"300 K": [0.0014, 0.014, 0.14, 1.2], "600 K": [0.00077, 0.0077, 0.077, 0.7], "900 K": [0.00054, 0.0054, 0.054, 0.5]}}, "fermi_level_below_the_valence_band_top_eV": {"300 K": [-0.2, -0.14, -0.08, -0.02], "600 K": [-0.44, -0.32, -0.2, -0.07], "900 K": [-0.68, -0.5, -0.32, -0.14]}, "conductivity_mass_in_electron_masses": {"300 K": [30, 30, 30, 33], "600 K": [47, 47, 48, 51], "900 K": [61, 61, 61, 64]}, "seebeck_mass_in_electron_masses": {"300 K": [9.3, 9.3, 9.2, 8.1], "600 K": [6.3, 6.3, 6.3, 5.9], "900 K": [5.9, 5.9, 5.9, 5.8]}, "highest_power_factor_over_relaxation_time_1e10_W_per_m_K2_s": {"300 K": 2.8, "600 K": 2.8, "900 K": 3.3}, "doping_at_that_power_factor_per_cm3": {"300 K": 8e+20, "600 K": 1e+21, "900 K": 1e+21}, "seebeck_coefficient_at_that_power_factor_microvolt_per_K": {"300 K": 202, "600 K": 224, "900 K": 272}, "gap_of_these_bands_eV": 6.4}, "structure": {"cell": {"a": 8.992, "c": 24.056}, "sites": [["Sr", "3a", 0, 0, 0], ["Zr", "6c", 0, 0, 0.1469], ["Zr", "6c", 0, 0, 0.3561], ["As", "18f", 0.0073, 0.287, 0.7477], ["O", "18f", 0.0131, 0.1811, 0.0862], ["O", "18f", 0.0019, 0.8111, 0.192], ["O", "18f", 0.0727, 0.2191, 0.4016], ["O", "18f", 0.0805, 0.216, 0.696]], "relaxed_in": "r²SCAN", "starting_structure": "a calculated one from the Materials Project"}, "ground_state": {"method": "r²SCAN", "program": "dft", "energy_above_hull_meV_per_atom": 0, "magnetic_order": "none"}, "notes_on_the_results": {"notes": ["The holes are so heavy that they may hop rather than move in bands, which the calculation assumes.", "The bands are r²SCAN's, corrected by a fit to HSE06's own levels at 32 k-points. Near the edges the fit misses a point that is left out of it by about 3 meV, on average.", "The bands have a gap of 6.40 eV, against a gap of 5.16 eV in r²SCAN with spin–orbit coupling.", "Within 0.3 eV of their top, the valence bands have maxima at the zone-boundary point k = (0, 0.5, 1) (one valley), at Γ (one valley, 0.01 eV lower), at the zone-boundary point k = (0, 0, 1.5) (one valley, 0.14 eV lower), at the zone-boundary point k = (0.5, 0, 0.5) (one valley, 0.20 eV lower) and further off at other points. Here k is in the reciprocal axes of the conventional cell. Valleys with a barrier of under 15 meV between them count as one. Where two bands cross, the interpolation can make the crossing look like a valley.", "The sums count the calculated bands' states within 1.2 eV of the band edges, with BoltzTraP2's limit on the Fermi function's argument (fd._FD_XMAX) set to 60. For the second set, our script finds the mean squared velocity at each energy in bins of 0.005 meV, on up to eight randomly shifted k-meshes.", "BoltzTraP2 interpolated the bands from 143 k-points that symmetry leaves distinct, and misses further points near the edges by about 3 meV. The crystal's lattice planes lie up to 8.0 Å apart, so each k-point near a band edge was put on a line of 12 across the zone, at right angles to those planes. As a check, the sums were repeated with lines of half as many, and with a Fourier series that is smoother from one line to the next, each time with other random shifts. That changes the given tables of Seebeck coefficients and conductivities by 5% or less, with a coefficient's size taken as at least 86 μV/K and at most 500.", "The highest power factor is sought among the dopings of 10¹⁷ to 10²¹ per cm³ that give the coefficient the carriers' own sign, and leave the Fermi level within 0.5 eV of the gap. At 600 and 900 K it is still rising at one of those limits."]}, "run_times": {"this_property": ["r²SCAN+SOC single point with band energies, 4 runs (35 atoms, 16 k-points): from 14 s (bands at 4 k-points) to 1.7 min (bands at 46 k-points) on 16 vCPUs (AMD EPYC), summing to 2.9 min.", "Gaussian-process model of a hybrid's correction to the bands, 3 runs: 1 to 2 s each on 4 vCPUs (AMD EPYC), summing to 5 s.", "HSE06+SOC single point with band energies, 5 runs (35 atoms, 2×2×2 k-mesh, light settings): from 2.0 min (bands at 5 k-points) to 3.9 min (bands at 6 k-points) on 32 vCPUs (AMD EPYC), summing to 14 min.", "r²SCAN+SOC single point with band energies, 3 runs (35 atoms, 16 k-points, bands at 39 k-points): 2.8 to 5.7 min each on 16 vCPUs (Intel Xeon), summing to 14 min.", "BoltzTraP2, band interpolation and Boltzmann transport, 3 runs (35 atoms, 40 bands): from 32 s (143 irreducible k-points) to 36 s (72 irreducible k-points) on 4 vCPUs (AMD EPYC), summing to 1.7 min.", "BoltzTraP2, band interpolation and search for valleys (35 atoms, 40 bands, 32 irreducible k-points): 3 s on 4 vCPUs (AMD EPYC).", "Together these used 12 vCPU-hours."]}}